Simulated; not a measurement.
{"material": "Zr(0001) on C-ended Ti₃AlC(001) (antiperovskite structure)", "family": "metal films on conducting carbides and nitrides", "design": {"metal": "Zr(0001)", "substrate": "Ti3AlC(001):C"}, "interface": "Zr(0001) on C-ended Ti₃AlC(001) (antiperovskite structure)", "metal_structure": "hcp", "model": "A clean film on a clean face, at 0 K. It is strained to a common cell with at least six of its atoms to a layer, and never to a smaller one or a multiple of that, even where the two lattices match, so it usually meets the face at many different sites. The work of adhesion is the work to part them, or twice the metal's surface energy if that is less. The contact angle follows from it by the Young–Dupré equation.", "method": "r²SCAN+rVV10 with PAW at 450 eV, in the DFT code. The learned potential PET-MAD searched for the face's reconstruction and the film's placing, and DFT relaxed the lowest that it found, with the ceramic's lower half held and the film's outer layers rigid. There is no dipole correction. Each material's crystal and surface energy, and an insulator's band edges, were calculated once beforehand, and aren't among this design's timed runs.", "check_against_measurements": {"summary": "The work of adhesion was compared with published wetting, mostly read at second hand (Samsonov 1980, Xiao 1996, Nicholas 1998, Frage 2002, and others). Nearly all is of liquid drops, whose works were divided by 0.78, the median ratio of the liquids' measured tensions to the calculated surface energies. Only six pairs on these crystals were scored, too few for a verdict. Changes between Ag, Cu, Co and Ni on TiN were 0.89 J/m² off, against 1.68 for predicting none. The one change of substrate was 2.7 J/m² off, against a single doubtful angle for Co on ZrN, so the least change is supported only for a change of metal. On TiN and TiC, Ag, Cu, Co and Sn came out 0.5 to 1.2 J/m² too high. Pairs that reacted in the laboratory or were disputed were left out, though some are allowed here, such as Co on TiC. The angle was not scored, and the height is unchecked. Those six are all on the rock salt structure. Two that were found later, Cu on Mo₂C and Ag on Ti₂SnC, were missed by 0.1 and 0.2 J/m². The second was calculated to wet fully, so its value is just twice silver's surface energy. The other structures are unchecked, as are films of Sb, Bi and compounds.", "properties": {"work of adhesion": {"bar": "missed, with an error in a change of 1.30 J/m² where at most 0.45 was allowed, on 4 independent changes where 8 were needed", "least_change_taken_as_resolved": "1.5 J/m²"}}}, "warnings": ["This face's ending names its highest atoms, or an ionic crystal's highest cation, which needn't make up its whole outer plane."], "caution": "Some of these results are doubtful; see the notes after them.", "work_of_adhesion_J_per_m2": 3.68, "work_to_part_J_per_m2": 3.68, "work_to_part_before_sides_relax_J_per_m2": 4.65, "work_to_part_by_PET_MAD_J_per_m2": 3.37, "given_back_as_sides_relax_J_per_m2": {"film": 0.69, "ceramic": 0.28}, "contact_angle_degrees": 27, "metal_surface_energy_J_per_m2": 1.95, "ceramic_surface_energy_mean_of_both_faces_J_per_m2": 2.25, "first_layer_above_highest_ceramic_atom_angstrom": 2.28, "first_layer_to_nearest_ceramic_atom": {"Zr–Ti": {"least_angstrom": 2.87, "mean_angstrom": 3.02, "film_atoms": 15, "film_atoms_near_the_least": 15, "near_means_within_angstrom": 0.35}, "Zr–Al": {"least_angstrom": 4.56, "mean_angstrom": 4.87, "film_atoms": 15, "film_atoms_near_the_least": 9, "near_means_within_angstrom": 0.35}, "Zr–C": {"least_angstrom": 2.26, "mean_angstrom": 2.94, "film_atoms": 15, "film_atoms_near_the_least": 8, "near_means_within_angstrom": 0.35}}, "in_the_top_angstrom_of_a_cell_of_the_bare_face": "1 C and 2 Ti", "area_angstrom2": 138.5, "film_principal_strains": [0.0293, -0.0095], "angle_as_laid_between_film_shortest_in_plane_bond_and_face_shortest_repeat_degrees": 0.0, "k_mesh": [2, 2, 1], "crystals": ["Ti₃AlC is indexed in Pm-3m, with a = 4.160 Å, as DFT relaxed it. It started from the Materials Project's entry mp-3271, which PET-MAD relaxed first."], "structure_relaxed_by_PET_MAD": {"cell_angstrom": [[8.321, 8.321, 0.0], [-8.321, 8.321, 0.0], [0.0, 0.0, 27.44]], "elements": ["Ti", "Ti", "Ti", "Ti", "Ti", "Ti", "Ti", "Ti", "Al", "Al", "Al", "Al", "Al", "Al", "Al", "Al", "Ti", "Ti", "Ti", "Ti", "Ti", "Ti", "Ti", "Ti", "Ti", "Ti", "Ti", "Ti", "Ti", "Ti", "Ti", "Ti", "C", "C", "C", "C", "C", "C", "C", "C", "Ti", "Ti", "Ti", "Ti", "Ti", "Ti", "Ti", "Ti", "Al", "Al", "Al", "Al", "Al", "Al", "Al", "Al", "Ti", "Ti", "Ti", "Ti", "Ti", "Ti", "Ti", "Ti", "Ti", "Ti", "Ti", "Ti", "Ti", "Ti", "Ti", "Ti", "C", "C", "C", "C", "C", "C", "C", "C", "Zr", "Zr", "Zr", "Zr", "Zr", "Zr", "Zr", "Zr", "Zr", "Zr", "Zr", "Zr", "Zr", "Zr", "Zr", "Zr", "Zr", "Zr", "Zr", "Zr", "Zr", "Zr", "Zr", "Zr", "Zr", "Zr", "Zr", "Zr", "Zr", "Zr", "Zr", "Zr", "Zr", "Zr", "Zr", "Zr", "Zr", "Zr", "Zr", "Zr", "Zr", "Zr", "Zr", "Zr", "Zr", "Zr", "Zr", "Zr", "Zr", "Zr", "Zr", "Zr", "Zr", "Zr", "Zr", "Zr", "Zr", "Zr", "Zr", "Zr"], "positions_angstrom": [[-2.081, 6.24, 5.5], [-2.081, 10.401, 5.5], [2.08, 2.08, 5.5], [2.08, 6.24, 5.5], [2.08, 10.401, 5.5], [2.08, 14.561, 5.5], [6.24, 6.24, 5.5], [6.24, 10.401, 5.5], [-4.16, 4.16, 5.611], [-4.16, 8.321, 5.611], [-0.0, 0.0, 5.611], [-0.0, 4.16, 5.611], [-0.0, 8.321, 5.611], [-0.0, 12.481, 5.611], [4.16, 4.16, 5.611], [4.16, 8.321, 5.611], [-2.08, 4.16, 7.549], [-2.08, 8.321, 7.549], [-6.241, 8.321, 7.549], [2.08, 4.16, 7.549], [2.08, 8.321, 7.549], [2.08, 12.481, 7.549], [-2.08, 12.481, 7.549], [6.24, 8.321, 7.549], [-4.16, 6.24, 7.549], [-4.16, 10.401, 7.549], [0.0, 2.08, 7.549], [0.0, 6.24, 7.549], [-0.0, 10.401, 7.549], [-0.0, 14.561, 7.549], [4.16, 6.24, 7.549], [4.16, 10.401, 7.549], [-2.08, 6.24, 7.549], [-2.08, 10.401, 7.549], [2.08, 2.08, 7.549], [2.08, 6.24, 7.549], [2.08, 10.401, 7.549], [2.08, 14.561, 7.549], [6.24, 6.24, 7.549], [6.24, 10.401, 7.549], [-2.105, 6.262, 9.633], [-2.128, 10.339, 9.624], [2.108, 2.098, 9.639], [2.108, 6.227, 9.639], [2.127, 10.394, 9.638], [2.128, 14.573, 9.637], [6.193, 6.306, 9.624], [6.217, 10.384, 9.631], [-4.192, 4.165, 9.669], [-4.162, 8.325, 9.674], [0.004, 0.051, 9.629], [0.007, 4.165, 9.655], [0.004, 8.279, 9.628], [0.029, 12.485, 9.61], [4.155, 4.165, 9.638], [4.16, 8.325, 9.672], [-2.098, 4.164, 11.63], [-2.077, 8.318, 11.786], [-6.204, 8.355, 11.714], [2.114, 4.165, 11.76], [2.117, 8.294, 11.708], [1.964, 12.485, 11.775], [-2.039, 12.487, 11.511], [6.248, 8.334, 11.785], [-4.198, 6.228, 11.769], [-4.125, 10.446, 11.793], [-0.004, 2.101, 11.739], [-0.005, 6.223, 11.739], [0.008, 10.31, 11.514], [0.009, 14.654, 11.511], [4.196, 6.2, 11.792], [4.125, 10.411, 11.769], [-2.106, 6.224, 11.731], [-2.036, 10.422, 11.738], [-6.228, 10.418, 11.746], [2.093, 6.232, 11.745], [2.045, 10.388, 11.771], [-6.276, 6.261, 11.77], [-2.035, 14.55, 11.74], [-2.105, 2.105, 11.729], [6.105, 10.683, 13.987], [6.095, 14.29, 13.99], [1.849, 14.772, 14.026], [7.972, 8.567, 14.327], [7.965, 16.412, 14.322], [4.47, 16.841, 14.252], [2.13, 18.661, 14.023], [8.467, 12.492, 14.331], [10.175, 18.516, 14.028], [6.84, 19.15, 13.928], [4.349, 20.813, 14.275], [10.449, 14.646, 14.02], [3.79, 12.478, 14.306], [6.848, 22.466, 13.93], [12.8, 16.456, 14.25], [5.89, 9.024, 16.808], [5.933, 12.486, 16.755], [3.24, 14.191, 16.823], [0.35, 15.582, 16.841], [8.548, 14.326, 16.804], [5.891, 15.948, 16.808], [2.974, 17.419, 16.831], [8.55, 10.651, 16.807], [11.298, 15.876, 16.831], [8.671, 17.703, 16.842], [5.696, 19.173, 16.765], [11.075, 12.49, 16.762], [11.558, 19.101, 16.834], [8.866, 20.803, 16.292], [5.698, 22.446, 16.767], [4.966, 10.825, 19.371], [4.966, 14.153, 19.371], [2.192, 15.817, 19.371], [7.74, 9.161, 19.371], [7.74, 15.817, 19.371], [4.966, 17.482, 19.371], [2.192, 19.146, 19.371], [7.74, 12.489, 19.371], [10.513, 17.482, 19.371], [7.74, 19.146, 19.371], [4.966, 20.81, 19.371], [10.513, 14.153, 19.371], [2.192, 12.489, 19.371], [7.74, 22.474, 19.371], [13.287, 15.817, 19.371], [5.891, 9.161, 21.94], [5.891, 12.489, 21.94], [3.117, 14.153, 21.94], [0.344, 15.817, 21.94], [8.664, 14.153, 21.94], [5.891, 15.817, 21.94], [3.117, 17.482, 21.94], [8.664, 10.825, 21.94], [11.438, 15.817, 21.94], [8.664, 17.482, 21.94], [5.891, 19.146, 21.94], [11.438, 12.489, 21.94], [11.438, 19.146, 21.94], [8.664, 20.81, 21.94], [5.891, 22.474, 21.94]]}, "structure_relaxed_by_DFT": {"cell_angstrom": [[8.321, 8.321, 0.0], [-8.321, 8.321, 0.0], [0.0, 0.0, 27.44]], "elements": ["Ti", "Ti", "Ti", "Ti", "Ti", "Ti", "Ti", "Ti", "Al", "Al", "Al", "Al", "Al", "Al", "Al", "Al", "Ti", "Ti", "Ti", "Ti", "Ti", "Ti", "Ti", "Ti", "Ti", "Ti", "Ti", "Ti", "Ti", "Ti", "Ti", "Ti", "C", "C", "C", "C", "C", "C", "C", "C", "Ti", "Ti", "Ti", "Ti", "Ti", "Ti", "Ti", "Ti", "Al", "Al", "Al", "Al", "Al", "Al", "Al", "Al", "Ti", "Ti", "Ti", "Ti", "Ti", "Ti", "Ti", "Ti", "Ti", "Ti", "Ti", "Ti", "Ti", "Ti", "Ti", "Ti", "C", "C", "C", "C", "C", "C", "C", "C", "Zr", "Zr", "Zr", "Zr", "Zr", "Zr", "Zr", "Zr", "Zr", "Zr", "Zr", "Zr", "Zr", "Zr", "Zr", "Zr", "Zr", "Zr", "Zr", "Zr", "Zr", "Zr", "Zr", "Zr", "Zr", "Zr", "Zr", "Zr", "Zr", "Zr", "Zr", "Zr", "Zr", "Zr", "Zr", "Zr", "Zr", "Zr", "Zr", "Zr", "Zr", "Zr", "Zr", "Zr", "Zr", "Zr", "Zr", "Zr", "Zr", "Zr", "Zr", "Zr", "Zr", "Zr", "Zr", "Zr", "Zr", "Zr", "Zr", "Zr"], "positions_angstrom": [[-2.081, 6.24, 5.5], [-2.081, 10.401, 5.5], [2.08, 2.08, 5.5], [2.08, 6.24, 5.5], [2.08, 10.401, 5.5], [2.08, 14.561, 5.5], [6.24, 6.24, 5.5], [6.24, 10.401, 5.5], [-4.16, 4.16, 5.611], [-4.16, 8.321, 5.611], [-0.0, 0.0, 5.611], [-0.0, 4.16, 5.611], [-0.0, 8.321, 5.611], [-0.0, 12.481, 5.611], [4.16, 4.16, 5.611], [4.16, 8.321, 5.611], [-2.08, 4.16, 7.549], [-2.08, 8.321, 7.549], [-6.241, 8.321, 7.549], [2.08, 4.16, 7.549], [2.08, 8.321, 7.549], [2.08, 12.481, 7.549], [-2.08, 12.481, 7.549], [6.24, 8.321, 7.549], [-4.16, 6.24, 7.549], [-4.16, 10.401, 7.549], [0.0, 2.08, 7.549], [0.0, 6.24, 7.549], [0.0, 10.401, 7.549], [0.0, 14.561, 7.549], [4.16, 6.24, 7.549], [4.16, 10.401, 7.549], [-2.08, 6.24, 7.549], [-2.08, 10.401, 7.549], [2.08, 2.08, 7.549], [2.08, 6.24, 7.549], [2.08, 10.401, 7.549], [2.08, 14.561, 7.549], [6.24, 6.24, 7.549], [6.24, 10.401, 7.549], [-2.106, 6.247, 9.605], [-2.129, 10.348, 9.611], [2.104, 2.082, 9.612], [2.104, 6.239, 9.612], [2.122, 10.383, 9.626], [2.122, 14.579, 9.627], [6.192, 6.293, 9.611], [6.214, 10.394, 9.605], [-4.196, 4.16, 9.65], [-4.158, 8.322, 9.648], [0.002, 0.039, 9.606], [0.006, 4.16, 9.624], [0.003, 8.28, 9.606], [0.032, 12.481, 9.591], [4.148, 4.16, 9.615], [4.163, 8.319, 9.648], [-2.061, 4.16, 11.668], [-2.084, 8.323, 11.793], [-6.197, 8.341, 11.73], [2.055, 4.16, 11.758], [2.123, 8.3, 11.733], [1.923, 12.481, 11.804], [-2.02, 12.48, 11.452], [6.234, 8.318, 11.794], [-4.191, 6.205, 11.793], [-4.131, 10.498, 11.784], [-0.002, 2.074, 11.744], [-0.002, 6.246, 11.744], [0.01, 10.299, 11.511], [0.009, 14.664, 11.512], [4.19, 6.142, 11.784], [4.129, 10.438, 11.792], [-2.101, 6.233, 11.673], [-2.051, 10.416, 11.755], [-6.23, 10.411, 11.705], [2.092, 6.23, 11.705], [2.049, 10.389, 11.77], [-6.271, 6.253, 11.771], [-2.05, 14.545, 11.753], [-2.102, 2.088, 11.673], [6.145, 10.583, 13.924], [6.147, 14.381, 13.925], [1.936, 14.726, 14.028], [8.035, 8.487, 14.248], [8.042, 16.474, 14.248], [4.464, 16.868, 14.188], [2.114, 18.704, 13.977], [8.392, 12.481, 14.29], [10.257, 18.561, 14.028], [6.862, 19.178, 13.915], [4.325, 20.799, 14.232], [10.438, 14.574, 13.978], [3.979, 12.484, 14.252], [6.858, 22.425, 13.914], [12.781, 16.417, 14.191], [5.856, 9.02, 16.769], [5.906, 12.485, 16.797], [3.228, 14.146, 16.823], [0.323, 15.594, 16.842], [8.534, 14.337, 16.809], [5.857, 15.951, 16.768], [2.951, 17.414, 16.802], [8.534, 10.63, 16.809], [11.269, 15.878, 16.803], [8.643, 17.698, 16.841], [5.627, 19.173, 16.695], [11.056, 12.484, 16.742], [11.548, 19.146, 16.824], [8.938, 20.806, 16.331], [5.625, 22.438, 16.694], [4.985, 10.821, 19.33], [4.985, 14.149, 19.33], [2.212, 15.814, 19.33], [7.759, 9.157, 19.33], [7.759, 15.814, 19.33], [4.985, 17.478, 19.33], [2.212, 19.142, 19.33], [7.759, 12.485, 19.33], [10.532, 17.478, 19.33], [7.759, 19.142, 19.33], [4.985, 20.806, 19.33], [10.532, 14.149, 19.33], [2.212, 12.485, 19.33], [7.759, 22.47, 19.33], [13.306, 15.814, 19.33], [5.91, 9.157, 21.9], [5.91, 12.485, 21.9], [3.136, 14.149, 21.9], [0.363, 15.814, 21.9], [8.684, 14.149, 21.9], [5.91, 15.814, 21.9], [3.136, 17.478, 21.9], [8.684, 10.821, 21.9], [11.457, 15.814, 21.9], [8.684, 17.478, 21.9], [5.91, 19.142, 21.9], [11.457, 12.485, 21.9], [11.457, 19.142, 21.9], [8.684, 20.806, 21.9], [5.91, 22.47, 21.9]]}, "notes_on_the_results": {"warnings": ["The first layer's atoms have moved sideways against one another by 0.9 Å in rms, so that layer has turned or rearranged under the rest of the film, and the results are for that structure. In PET-MAD this placing takes 3.37 J/m² to part, against a median of 3.32 for all 16."]}, "run_times": ["search of a film's placings with PET-MAD (140 atoms): 120 s on 16 vCPUs (AMD EPYC).", "r²SCAN+rVV10 relaxation of a slab, 6 runs (60 to 140 atoms): 60 to 1,103 s each on 16 vCPUs (AMD EPYC, Intel Xeon)."]}